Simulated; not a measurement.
{"formula": "Fe2Pt3", "space_group": "Fdd2", "property": "surface energy and work function", "of": {"face": "(1 0 0)", "termination": "Pt, with Fe at 0.16 Å beneath it as cut"}, "method": {"name": "r²SCAN on a slab", "program": "dft", "known_error": "In our r²SCAN tests on four faces of Fe and Ni, work functions were 0.25 to 1.0 eV too low, and Fe's mean surface energy matched measurement; other magnets' are untested."}, "notes": ["The slab was started in the crystal's magnetic order, and no other was tried at the face.", "The surface stress is rough: in our test on one face of a metal, it went from 0.8 to 1.9 N/m with the mesh and the thickness.", "The moments are sizes, for each element's outermost atoms, however deep those lie. Each is within a sphere whose radius is about 0.4 of its atom's shortest bond, so a change in that bond at the face changes the value by that alone.", "The cut breaks 32.3 Fe–Pt (2.56 to 2.86 Å) and 12.9 Pt–Pt (2.67 to 2.92 Å) bonds per nm², for the two new faces together.", "The slab is bare and stoichiometric. A learned potential (PET-OMat) chose its cut and starting positions, from which r²SCAN relaxed it, with its middle held. A reconstruction may have been missed, and no other thickness was tried.", "The values leave out spin–orbit coupling.", "The remaining notes are on the crystal's structure and ground state.", "r²SCAN puts the magnetic metals Cr, Fe and Co too low in energy beside many of their compounds, so one that has been made can seem unstable, most of all where that element is among its competing phases.", "r²SCAN can give a metal moments that are too large, or that the real one lacks, and can choose the wrong order."], "structure": {"cell": {"a": 9.347, "b": 13.047, "c": 4.744}, "sites": [["Fe", "16b", 0.0283, 0.2012, 0], ["Pt", "8a", 0, 0, 0.0366], ["Pt", "16b", 0.0456, 0.1046, 0.5271]], "relaxed_in": "r²SCAN", "starting_structure": "a calculated one from the Alexandria database", "slab": {"atoms": 30, "thickness_A": 14.0, "surface_cell": {"a": 4.74, "b": 6.94, "gamma": 110.0}}}, "values": {"surface_energy_J_per_m2": 1.7, "work_function_eV": 5.08, "tensile_surface_stress_averaged_over_directions_N_per_m": 2.3, "outer_atoms_move_out_from_slab_middle_A": {"Pt": -0.13}, "moment_within_spheres_of_topmost_atoms_μB": {"Pt": 0.39, "Fe": 3.42}, "their_moment_within_spheres_in_the_crystal_μB": {"Pt": 0.42, "Fe": 3.36}}, "ground_state": {"method": "r²SCAN", "program": "dft", "energy_above_hull_meV_per_atom": 86, "magnetic_order": "ferromagnetic"}, "run_times": {"this_property": ["The learned potential PET-OMat, first guess at the structure, which DFT may not use (10 atoms): 11 s on 4 vCPUs (Intel Xeon).", "The learned potential PET-OMat, screening and relaxations of candidate slabs, 3 runs (at most 96 atoms): from 47 s (1 face) to 4.8 min (15 faces) on 16 vCPUs, summing to 6.4 min.", "r²SCAN relaxation in a fixed cell, 2 runs (spin-polarised, cell with vacuum): 10 s (20 atoms, 56 k-points, 10 steps) and 11 s (30 atoms, 48 k-points, 6 steps) on one H100 GPU.", "r²SCAN relaxation in a fixed cell (50 atoms, 21 k-points, spin-polarised, cell with vacuum, 7 steps): 5.0 min on 16 vCPUs (AMD EPYC).", "r²SCAN single point, 4 runs (spin-polarised): from 1.7 min (10 atoms, 1,344 k-points) to 8.0 min (20 atoms, 132 k-points, cell with vacuum) on 16 vCPUs (AMD EPYC), summing to 15 min.", "r²SCAN single point (10 atoms, 1,705 k-points, spin-polarised): 9 s on one H100 GPU.", "r²SCAN single point (50 atoms, 55 k-points, spin-polarised, cell with vacuum): 5.6 min on 16 vCPUs (Intel Xeon).", "Together these used 8.5 vCPU-hours and 31 s of an H100.", "These runs were for 3 cuts of its faces together."]}}